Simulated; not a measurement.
{"defect": "Zn in place of Al", "place": "2.0 Å into the amorphous Al₂O₃ from interface 2, amorphous InGaZnO₄ over amorphous Al₂O₃", "stack": "amorphous Al₂O₃ on amorphous InGaZnO₄", "series": ["Zn on the Al site of amorphous Al₂O₃ in a stack of amorphous Al₂O₃ on amorphous InGaZnO₄, by its depth at interface 2, amorphous InGaZnO₄ over amorphous Al₂O₃"], "model": "The clean cell has 270 atoms and is 11.0 × 11.0 Å in the plane. It repeats 14 Å of amorphous InGaZnO₄ and 11 Å of amorphous Al₂O₃, with no vacuum. The periodic stack has 14 Å of amorphous InGaZnO₄ and 11 Å of amorphous Al₂O₃, with two abrupt interfaces and no hydrogen. Both glasses were melted and quenched together, with walls to keep their cations from mixing, on the learned potential NEP89, and then annealed on the learned potential PET-MAD, while a restraint kept the layers from polarising along the normal. This one was chosen from 8 that r²SCAN relaxed, by their energies, gaps, built-in fields and odd coordinations. r²SCAN aged it by keeping whichever of 630 local disturbances lowered it, and relaxed its atoms and its period at a fixed area. The disorder of so small a cell leaves a built-in field of about 0.4 V/nm in the amorphous InGaZnO₄, in r²SCAN. It is one model of many possible local structures.", "method": "Plane-wave PAW DFT in our DFT code, with waves that fade out about a cutoff of 510 eV and end at 561, the one k-point (¼, ¼, ¼) and 0.01 eV of Gaussian smearing. The meta-GGA r²SCAN and the screened hybrid HSE06 each relaxed all the atoms, at a fixed lattice. The learned potential PET-MAD, which knows no charge, relaxed 98 starts near this site and proposed 28 forms. Rough neutral single points, and then the relaxed states' orbitals, suggested which charges could be stable with the Fermi level between about 0.0 and 4.2 eV on HSE06's scale below. No charge past ±4 was tried, nor past ±2 in a cell that differs from the clean one only by an O atom or an added H. r²SCAN relaxed the likeliest forms, and some that were built by rule, with the charge +1, 0 or −1. In each charge that it held, it also relaxed any new form among the lowest two that another learned potential found from those forms and 32 or more distortions. That search had two rounds, whose starts and forms are counted together, repeats included. The second had more and other distortions, and handed up to twice as many forms to r²SCAN. HSE06 relaxed the lowest of them and further starts, with the charge +1, 0 or −1. Each charge's lowest state was then solved again, in every functional, with a free spin and a search for lower electronic states. A charge counts only if it stays at the defect. Its periodic images are removed by this study's own solution of Komsa and Pasquarello's model, with a Gaussian charge and a fitted dipole between layers of calculated permittivity, lined up at the far atoms. As a check, HSE06 relaxed each state again in a cell of twice the area, without that search. A layer's band edges are calculated apart, in the same functional on a k-mesh, and lined up by the potential at its inner atoms. They are the bulk material's, and lack a thin layer's confinement, though a monolayer's are those of the lone sheet. A crystal's have r²SCAN's shift from spin–orbit coupling, which nothing else has, and a glass's lie in the tails of its bands. No energy has vibrations or temperature.", "known_errors": "Against 10 measured levels of dangling bonds at Si and SiC under SiO₂, HSE06 was 0.58 eV off on average (28% of the gap). That failed our check, as it did no better between like cases than predicting no change. On Si its +1/0 levels were on average 0.31 eV too low (28%), and its 0/−1 levels 0.13 eV too high (12%). On SiC those of a C adatom over a second-layer C, which may not be the measured centre, were 2.01 eV too high (62%). Against 46 measured levels of main-group defects in bulk crystals, placed in the middle of such stacks' channels, HSE06 gave a value for 43, and was 0.13 eV off on average (7% of the gap). That missed our marks, but beat predicting no change between like cases. Against 24 measured levels of transition metals placed likewise, HSE06 was 0.18 eV off on average (13% of the gap). That passed our check. Against 9 measured levels in insulators, which are less surely assigned, HSE06 gave a value for 7, and was 0.54 eV off on average (8% of the insulator's calculated gap), mostly too low. That missed our marks, but beat predicting no change between like cases. Against 36 measured valence offsets at insulators, HSE06 was 0.73 eV off on average (36% of their size), mostly too low. That missed our marks, but beat predicting no change between like cases. HSE06's isotropic hyperfine couplings were a median of 22% from 9 measured ones. That missed our marks, but beat predicting no change between like cases. This stack's HSE06 barrier for holes from amorphous InGaZnO₄ into amorphous Al₂O₃, as a mean over its interfaces, is 1.21 eV (127%) under one laboratory's measurement, and has the opposite sign, so which side's band edge is the higher is probably wrong here. A 4×4 k-mesh moved r²SCAN's formation energies of seven defects by up to 0.03 eV (about 1%) in a stack on Si that is 12 Å wide, and a Si vacancy's by 0.18 eV (about 5%) in one of 11 Å. The search for forms had one round unless the method says two, and it can miss a lower one, above all in a glass. After one round, a harder search put some charge over 0.1 eV lower in r²SCAN in 18 of 70 random defects, by 0.55 eV on average (19% of those formation energies) and up to 1.3. After two, a third round did so in 8 of 50 others, by 0.47 eV on average (23% of those formation energies) and up to 1.0. A state with fewer than two unpaired electrons had our DFT code's light search for lower electronic states, and its standard one lowered none of 180 such states. In 139 defects, VASP's r²SCAN levels on the same structures differed by 0.02 eV on average (0.8% of the first layer's HSE06 gap).", "notes": ["In HSE06's charge +1 the stack's own anions have bonded to each other (O73–O135), which takes two holes. A level that makes such a bond may be the stack's own, and the search reaches it beside only some defects.", "In a cell of twice the area, charge +1 relaxed to other bonds, which is part of its change there.", "The defect may have further levels in its own layer's wider gap, since a charge whose orbital lies in the bands of amorphous InGaZnO₄ can't be kept on it here.", "A level within about 1 eV of an edge of amorphous Al₂O₃ may be that of a carrier which the glass traps by itself, beside the defect.", "In HSE06 the valence band of amorphous Al₂O₃ reaches into the gap of amorphous InGaZnO₄, to 0.20 eV, so a level or a Fermi level under that lies in that band."], "conventions": "Edges, levels and orbitals count from each functional's own valence edge of amorphous InGaZnO₄, where that layer comes nearest to the defect. A formation energy has the Fermi level there, and exchanges atoms with hcp Zn and fcc Al. A solid element has its r²SCAN structure, a dense k-mesh, and no spin unless it's Cr, Mn, Fe, Co or Ni. A hybrid's energy for a metal is a doubtful zero, as the program often warned there of an unstable state, and its search lowered Co and Ni by 0.1 to 0.3 eV an atom. Atoms keep their numbers in the clean stack. The near atoms' places count from the defect's centre, with z across the layers. Each is at its periodic image nearest that, so a bond may cross the cell's edge. An IAO charge is an atom's charge in our DFT code's intrinsic atomic orbitals. A distortion includes any shift of whole layers against each other, which so small a cell can exaggerate.", "the_site_in_the_clean_stack_in_HSE06": {"atoms": [{"atom": "Al166", "bonds_angstrom": ["O 1.712", "O 1.741", "O 1.742", "O 1.825"], "bond_angles_degrees": [103.2, 103.7, 107.9, 111.1, 112.9, 117.8], "iao_charge": 1.33}]}, "band_edges_eV": {"HSE06": {"amorphous InGaZnO₄": {"valence": 0.0, "conduction": 2.62}, "amorphous Al₂O₃": {"valence": 0.2, "conduction": 5.64}}, "HISS": {"amorphous InGaZnO₄": {"valence": 0.0, "conduction": 3.55}, "amorphous Al₂O₃": {"valence": 0.14, "conduction": 6.64}}, "TASK": {"amorphous InGaZnO₄": {"valence": 0.0, "conduction": 2.47}, "amorphous Al₂O₃": {"valence": 0.1, "conduction": 6.22}}, "r²SCAN": {"amorphous InGaZnO₄": {"valence": 0.0, "conduction": 1.51}, "amorphous Al₂O₃": {"valence": 0.17, "conduction": 4.55}}}, "lowest held charges as the Fermi level rises through the gap of amorphous InGaZnO₄": {"HSE06": ["+1", "−1"], "HISS": ["+1", "−1"], "TASK": ["0", "−1"], "r²SCAN": ["0", "−1"]}, "charge_transition_levels": [{"charges": "+1/0", "eV": {"HSE06": 1.15, "HISS": 1.59, "TASK": -0.31}, "against amorphous InGaZnO₄": {"in the gap": ["HSE06", "HISS"], "under the valence edge": ["TASK"]}, "in_HSE06": {"both_charges_can_be_the_lowest": false, "mass_weighted_distortion_angstrom_root_u": 8.4, "note": "The two charges differ in their bonds, so the distortion and any relaxation energy include that rebonding, which may have a barrier.", "from the edges of amorphous InGaZnO₄, eV": {"over_valence": 1.15, "under_conduction": 1.47}, "from the edges of amorphous Al₂O₃, eV": {"over_valence": 0.95, "under_conduction": 4.49}, "eV in a cell of twice the area": 1.16}}, {"charges": "+1/−1", "eV": {"HSE06": 1.05, "HISS": 1.51, "TASK": -0.03}, "against amorphous InGaZnO₄": {"in the gap": ["HSE06", "HISS"], "under the valence edge": ["TASK"]}, "in_HSE06": {"both_charges_can_be_the_lowest": true, "mass_weighted_distortion_angstrom_root_u": 16.1, "note": "The two charges differ in their bonds, so the distortion and any relaxation energy include that rebonding, which may have a barrier.", "from the edges of amorphous InGaZnO₄, eV": {"over_valence": 1.05, "under_conduction": 1.57}, "from the edges of amorphous Al₂O₃, eV": {"over_valence": 0.85, "under_conduction": 4.59}, "eV in a cell of twice the area": 1.09}}, {"charges": "0/−1", "eV": {"HSE06": 0.95, "HISS": 1.42, "TASK": 0.25, "r²SCAN": 0.24}, "against amorphous InGaZnO₄": {"in the gap": ["HSE06", "HISS", "TASK", "r²SCAN"]}, "in_HSE06": {"both_charges_can_be_the_lowest": false, "mass_weighted_distortion_angstrom_root_u": 11.3, "note": "The two charges differ in their bonds, so the distortion and any relaxation energy include that rebonding, which may have a barrier.", "from the edges of amorphous InGaZnO₄, eV": {"over_valence": 0.95, "under_conduction": 1.67}, "from the edges of amorphous Al₂O₃, eV": {"over_valence": 0.75, "under_conduction": 4.69}, "at the fixed atoms of charge 0": {"vertical_level_eV": 3.04, "relaxation_energy_eV": 2.09}, "eV in a cell of twice the area": 1.01}}], "U = E(q+1) + E(q−1) − 2E(q), in eV, by q": {"0": {"HSE06": -0.2, "HISS": -0.17, "TASK": 0.57}}, "charge_states": [{"charge": "+1", "formation_energy_eV": {"HSE06": 5.14, "HISS": 4.98}, "in_HSE06": {"net_spin_moment_mu_B": 0, "atoms": [{"atom": "Zn271", "bonds_angstrom": {"O209": 1.843, "O139": 1.868, "O208": 1.951, "O73": 2.248}, "bond_angles_degrees": [86.3, 91.1, 111.3, 117.5, 117.7, 121.4], "iao_charge": 1.55}, {"atom": "Ga5", "bonds_angstrom": {"O257": 1.839, "O121": 1.885, "O96": 1.922, "O89": 1.981}, "bond_angles_degrees": [75.1, 102.1, 106.0, 107.1, 123.5, 128.3], "iao_charge": 1.09, "iao_charge_in_the_clean_stack": 1.09}, {"atom": "O135", "bonds_angstrom": {"O73": 1.483, "Al181": 1.834, "In32": 2.397}, "bond_angles_degrees": [93.0, 104.2, 126.5], "iao_charge": -0.45, "iao_charge_in_the_clean_stack": -0.86}, {"atom": "In22", "bonds_angstrom": {"O231": 2.06, "O203": 2.071, "O131": 2.139, "O64": 2.166, "O77": 2.197}, "iao_charge": 1.25, "iao_charge_in_the_clean_stack": 1.23}, {"atom": "O65", "bonds_angstrom": {"Ga19": 1.804, "Zn46": 1.951, "In35": 2.233}, "bond_angles_degrees": [100.8, 121.5, 137.3], "iao_charge": -0.99, "iao_charge_in_the_clean_stack": -0.95}, {"atom": "In37", "bonds_angstrom": {"O203": 2.056, "O261": 2.115, "O242": 2.116, "O68": 2.211, "O218": 2.465}, "iao_charge": 1.2, "iao_charge_in_the_clean_stack": 1.18}, {"atom": "O100", "bonds_angstrom": {"Ga15": 1.813, "Zn57": 2.018, "Zn45": 2.046}, "bond_angles_degrees": [99.6, 101.6, 139.0], "iao_charge": -1.06, "iao_charge_in_the_clean_stack": -1.0}, {"atom": "In39", "bonds_angstrom": {"O102": 2.063, "O218": 2.1, "O70": 2.1, "O261": 2.2, "O117": 2.232}, "iao_charge": 1.24, "iao_charge_in_the_clean_stack": 1.25}], "new_bonds_angstrom": {"In21–O72": 2.37, "In37–O218": 2.46, "In39–O117": 2.23, "O73–O135": 1.48, "O73–Zn271": 2.25, "O86–Al185": 2.13, "O139–Al141": 2.15, "O139–Zn271": 1.87, "Al187–O249": 2.01, "O208–Zn271": 1.95, "O209–Zn271": 1.84}, "broken_bonds_angstrom": {"Ga5–O135": 2.36, "In22–O65": 3.1, "In37–O100": 2.85, "In39–O72": 3.23}, "largest_move_of_a_host_atom_angstrom": {"within 5 Å": 0.71, "beyond": 0.66}, "included_correction_for_periodic_images_eV": 0.06, "near_atoms_angstrom": {"Zn271": [-0.06, 0.41, 0.02], "O209": [-1.38, 0.12, 1.28], "O139": [-0.53, 0.31, -1.78], "O73": [1.05, -1.43, 0.69], "O208": [1.57, 1.4, 0.47], "O135": [1.42, -0.94, 2.04], "Al181": [2.57, 0.33, 1.37], "O108": [-0.27, 2.86, -0.88], "Al151": [0.76, -0.24, -2.93], "O236": [2.08, 0.79, -2.17], "Al142": [-2.51, 0.14, -1.84], "O123": [-2.29, -1.72, -1.51], "In32": [-0.68, -0.54, 3.12], "Al185": [1.33, 3.1, -0.07], "Al148": [-3.13, 0.39, 1.44], "Al160": [2.6, -2.31, 0.26], "O197": [-3.4, 0.82, -0.32], "O257": [-0.26, -2.64, 3.28], "O89": [2.62, -3.48, 1.59], "Ga5": [1.54, -3.0, 3.18], "Zn46": [2.67, 3.09, 2.65], "O65": [1.48, 3.22, 4.19], "In35": [0.27, 1.83, 5.45], "O121": [2.3, -2.47, 4.83], "O96": [1.71, -4.91, 3.26], "O231": [2.07, 1.39, 6.39], "Ga19": [1.72, 4.95, 4.65], "O77": [4.78, 2.41, 4.71], "Ga15": [-4.66, 3.23, 5.2], "In22": [3.54, 2.83, 6.47], "O131": [3.08, 4.83, 5.86], "Zn45": [4.74, -5.27, 5.58], "O100": [-4.99, 4.43, 6.52], "O64": [2.58, 3.84, 8.14], "O203": [4.83, 2.08, 7.9], "O68": [-3.09, 2.59, 8.8], "Zn57": [-3.97, -5.27, 7.68], "In37": [-5.14, 3.35, 9.15], "O261": [4.3, 3.32, 10.58], "O242": [-5.35, 5.45, 9.18], "O218": [-4.19, 3.92, 11.35], "O117": [-5.01, 3.96, -11.12], "O102": [-5.35, 1.31, -12.3], "In39": [5.26, 3.18, 12.55], "O70": [3.84, 4.72, 12.75]}}, "change of HSE06's formation energy in a cell of twice the area, eV": 0.0}, {"charge": "0", "formation_energy_eV": {"HSE06": 6.29, "HISS": 6.57, "r²SCAN": 6.25}, "in_HSE06": {"net_spin_moment_mu_B": 1, "atoms": [{"atom": "Zn271", "bonds_angstrom": {"O209": 1.86, "O139": 1.882, "O208": 1.976, "O73": 2.013}, "bond_angles_degrees": [100.9, 108.1, 108.2, 108.8, 113.7, 115.9], "iao_charge": 1.56}, {"atom": "O73", "bonds_angstrom": {"Al160": 1.78, "Zn271": 2.013}, "bond_angles_degrees": [135.5], "iao_charge": -0.62, "iao_charge_in_the_clean_stack": -0.95}, {"atom": "In22", "bonds_angstrom": {"O231": 2.043, "O203": 2.09, "O131": 2.152, "O77": 2.184, "O64": 2.196}, "iao_charge": 1.24, "iao_charge_in_the_clean_stack": 1.23}, {"atom": "O65", "bonds_angstrom": {"Ga19": 1.818, "Zn46": 1.97, "In35": 2.291}, "bond_angles_degrees": [99.8, 122.5, 137.2], "iao_charge": -0.97, "iao_charge_in_the_clean_stack": -0.95}, {"atom": "In39", "bonds_angstrom": {"O218": 2.042, "O102": 2.056, "O70": 2.085, "O261": 2.222, "O117": 2.382}, "iao_charge": 1.24, "iao_charge_in_the_clean_stack": 1.25}, {"atom": "O72", "bonds_angstrom": {"Ga1": 1.838, "Ga2": 1.867, "In21": 2.39}, "bond_angles_degrees": [110.5, 115.9, 117.9], "iao_charge": -0.8, "iao_charge_in_the_clean_stack": -0.8}], "new_bonds_angstrom": {"In21–O72": 2.39, "In39–O117": 2.38, "O73–Zn271": 2.01, "O139–Zn271": 1.88, "O208–Zn271": 1.98, "O209–Zn271": 1.86}, "broken_bonds_angstrom": {"In22–O65": 2.75, "In39–O72": 3.11}, "largest_move_of_a_host_atom_angstrom": {"within 5 Å": 0.32, "beyond": 0.5}, "hirshfeld_spins": {"O73": 0.76, "O135": 0.13}, "hyperfine_couplings_MHz": [{"atom": "O73", "isotope": "O-17", "isotropic": -48.4, "principal_values": [-301.3, 77.0, 79.1]}, {"atom": "O135", "isotope": "O-17", "isotropic": -27.1, "principal_values": [-75.0, -3.5, -2.8]}, {"atom": "O255", "isotope": "O-17", "isotropic": -19.4, "principal_values": [-41.7, -8.2, -8.1]}, {"atom": "Al160", "isotope": "Al-27", "isotropic": -27.3, "principal_values": [-29.3, -27.7, -25.0]}], "localised_orbitals": [{"eV": 2.42, "spin": "down", "filling": 0.0, "share_on_the_near_atoms": 0.89, "largest_shares": {"O73": 0.7, "O135": 0.13}}], "included_correction_for_periodic_images_eV": -0.01, "near_atoms_angstrom": {"Zn271": [0.0, 0.0, 0.0], "O209": [-1.36, 0.03, 1.27], "O139": [-0.52, 0.31, -1.78], "O208": [1.45, 1.19, 0.62], "O73": [0.91, -1.79, 0.1], "Al181": [2.49, 0.18, 1.57], "O135": [1.51, -0.99, 2.41], "O108": [-0.24, 2.89, -0.85], "Al151": [0.75, -0.25, -2.93], "Al142": [-2.48, 0.15, -1.84], "O236": [2.08, 0.77, -2.16], "Al185": [1.28, 2.85, 0.08], "In32": [-0.58, -0.56, 3.1], "O123": [-2.27, -1.73, -1.48], "Al148": [-3.11, 0.36, 1.44], "O197": [-3.37, 0.83, -0.32], "Al160": [2.59, -2.36, 0.17], "Zn46": [2.74, 3.11, 2.67], "O65": [1.62, 3.22, 4.29], "In35": [0.24, 1.83, 5.47], "O231": [1.99, 1.36, 6.44], "Ga19": [1.72, 5.01, 4.62], "O77": [4.76, 2.45, 4.66], "In22": [3.41, 2.83, 6.34], "O131": [3.07, 4.9, 5.87], "O203": [4.72, 2.03, 7.75], "O64": [2.58, 3.85, 8.1], "In21": [4.66, 0.16, 8.73], "Ga1": [-3.22, 1.17, 9.92], "O72": [-4.92, 0.84, 10.53], "O261": [4.38, 3.36, 10.44], "O117": [-5.01, 3.97, -11.06], "O218": [-4.13, 4.02, 11.5], "Ga2": [-5.11, -0.12, 12.12], "O102": [-5.35, 1.31, -12.31], "In39": [5.29, 3.14, 12.46], "O70": [3.88, 4.65, 12.72]}}, "change of HSE06's formation energy in a cell of twice the area, eV": 0.01, "higher_forms_without_the_electronic_search": {"r²SCAN": [{"eV_higher": 0.29, "net_spin_moment_mu_B": 1, "new_bonds_angstrom": {"In39–O117": 2.3, "O73–Al191": 1.97, "O73–Zn271": 1.89, "O123–Zn271": 2.06, "O139–Zn271": 1.94, "Al165–O269": 2.22, "O209–Zn271": 1.92}, "broken_bonds_angstrom": {"In39–O72": 3.13, "O123–Al142": 2.69}}]}}, {"charge": "−1", "formation_energy_eV": {"HSE06": 7.24, "HISS": 7.99, "r²SCAN": 6.49}, "in_HSE06": {"net_spin_moment_mu_B": 0, "atoms": [{"atom": "Zn271", "bonds_angstrom": {"O209": 1.847, "O139": 1.922, "O208": 1.979, "O73": 2.005}, "bond_angles_degrees": [84.5, 99.8, 113.5, 114.2, 115.8, 125.4], "iao_charge": 1.56}, {"atom": "Al141", "bonds_angstrom": {"O111": 1.823, "O233": 1.834, "O211": 1.899, "O108": 1.934, "O139": 1.947}, "iao_charge": 1.3, "iao_charge_in_the_clean_stack": 1.31}, {"atom": "O219", "bonds_angstrom": {"Al159": 1.811, "Al145": 1.873, "Al150": 1.96}, "bond_angles_degrees": [94.2, 94.7, 129.0], "iao_charge": -0.9, "iao_charge_in_the_clean_stack": -0.88}, {"atom": "Al151", "bonds_angstrom": {"O217": 1.805, "O236": 1.813, "O73": 1.854, "O139": 1.856, "O125": 2.024}, "iao_charge": 1.27, "iao_charge_in_the_clean_stack": 1.32}, {"atom": "O233", "bonds_angstrom": {"Al147": 1.75, "Al150": 1.831, "Al141": 1.834}, "bond_angles_degrees": [108.0, 111.2, 132.6], "iao_charge": -0.89, "iao_charge_in_the_clean_stack": -0.84}], "new_bonds_angstrom": {"O73–Al151": 1.85, "O73–Zn271": 2.01, "O86–Al185": 2.18, "O139–Al141": 1.95, "O139–Zn271": 1.92, "Al187–O249": 1.98, "O208–Zn271": 1.98, "O209–Zn271": 1.85}, "broken_bonds_angstrom": {"Al141–O219": 2.4, "Al151–O233": 2.7}, "largest_move_of_a_host_atom_angstrom": {"within 5 Å": 0.71, "beyond": 0.29}, "included_correction_for_periodic_images_eV": 0.06, "near_atoms_angstrom": {"Zn271": [-0.01, 0.19, 0.07], "O73": [1.04, -1.36, -0.66], "O209": [-1.38, 0.06, 1.3], "O139": [-0.55, 0.44, -1.76], "O208": [1.47, 1.37, 0.62], "Al151": [0.9, -0.58, -2.33], "Al181": [2.45, 0.24, 1.52], "O135": [1.46, -0.86, 2.43], "O108": [-0.25, 2.9, -0.87], "Al142": [-2.46, 0.12, -1.84], "O236": [2.13, 0.74, -2.13], "O123": [-2.25, -1.76, -1.43], "In32": [-0.6, -0.54, 3.11], "Al160": [2.41, -2.23, -0.03], "Al185": [1.3, 3.05, 0.01], "Al141": [-0.48, 2.17, -2.64], "Al148": [-3.13, 0.36, 1.44], "O197": [-3.37, 0.79, -0.32], "O125": [-0.52, -1.39, -3.53], "O111": [-2.22, 1.67, -2.85], "O217": [1.96, -1.72, -3.24], "O233": [0.48, 1.47, -4.04], "O219": [1.62, 3.33, -2.63], "Al150": [2.25, 1.87, -3.78], "O211": [-0.76, 3.76, -3.64], "Al159": [2.58, 4.67, -1.88], "Al147": [0.12, 1.28, -5.75], "Al145": [1.01, 4.37, -4.07]}}, "change of HSE06's formation energy in a cell of twice the area, eV": 0.06, "higher_forms_without_the_electronic_search": {"r²SCAN": [{"eV_higher": 0.46, "net_spin_moment_mu_B": 0, "new_bonds_angstrom": {"O73–Al191": 2.05, "O73–Zn271": 1.97, "O139–Zn271": 1.91, "O208–Zn271": 2.13, "O209–Zn271": 1.89}}]}}], "to_add_to_HSE06's_formation_energies_eV": {"with Al from amorphous Al₂O₃ that is in equilibrium with the element O": -7.49}, "charges_tried_and_not_held": {"r²SCAN": {"+1": "a hole lay in the stack's own filled states, wholly or in part"}}, "agreement_of_the_functionals": {"formation_energies_of_one_sign": "3 of 3"}, "run_times": ["r²SCAN relaxation in our DFT code, 17 runs (270 atoms): 71 to 895 s each on 16 vCPUs (AMD EPYC, AMD EPYC 9755, Intel Xeon, Intel Xeon 6975P-C, Intel Xeon Platinum 8488C).", "search of the defect's forms with the learned potential PET-MAD, 2 runs (270 atoms): 310 to 731 s each on 16 vCPUs (AMD EPYC).", "r²SCAN single point with a search for lower states in our DFT code, 3 runs (270 atoms): 135 to 349 s each on 16 vCPUs (AMD EPYC, Intel Xeon).", "r²SCAN rough single points on the proposed forms in our DFT code, 8 runs (270 atoms): 115 to 422 s each on 16 vCPUs (AMD EPYC, AMD EPYC 9755, Intel Xeon, Intel Xeon 6975P-C).", "relaxations with a learned potential, and not DFT, 4 runs (270 atoms): 9 to 12 s each on one shared H100.", "HSE06 relaxation in our DFT code (270 atoms): 19 s on one H200.", "HSE06 single point with a search for lower states in our DFT code (270 atoms): 35 s on one H200.", "HSE06 relaxation in our DFT code (270 atoms): 635 s on 32 vCPUs (AMD EPYC).", "HSE06 relaxation in our DFT code, 2 runs (270 atoms): 327 to 4,009 s each on 16 vCPUs (AMD EPYC, Intel Xeon).", "HSE06 single point with a search for lower states in our DFT code, 4 runs (270 atoms): 37 to 47 s each on one H100.", "HISS single point with a search for lower states in our DFT code, 4 runs (270 atoms): 53 to 96 s each on one H100.", "TASK single point with a search for lower states in our DFT code, 3 runs (270 atoms): 15 to 18 s each on one H100.", "TASK single point with a search for lower states in our DFT code (270 atoms): 129 s on 16 vCPUs (AMD EPYC).", "r²SCAN relaxation in our DFT code (270 atoms): 14 s on one H100.", "HSE06 relaxation in our DFT code (540 atoms): 555 s on 60 vCPUs (Intel Xeon).", "HSE06 relaxation in our DFT code, 3 runs (540 atoms): 47 to 105 s each on one H100."]}